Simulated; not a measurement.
{"formula": "RbPuAu2Sb2", "space_group": "P-3m1", "property": "plasma frequency and Fermi velocity", "method": {"name": "r²SCAN+rVV10", "program": "The DFT code and BoltzTraP2 26.3.1", "known_error": "In our tests on 28 metals, its plasma frequencies missed the measured ones by 13% in the median and were mostly too high, most of all in the magnets Fe and FeSn, at 1.7 and 2.6 times the measured."}, "notes": ["BoltzTraP2 interpolated the bands from 1234 irreducible k-points. The sums over the Fermi surface are at 300 K, without spin–orbit coupling, averaged over magnetic domains. The plasma frequency is Drude's, unscreened. All electrons are taken to have one mean free path λ, which isn't calculated. Correlations that make electrons heavier are left out.", "In reality an actinide's 5f bands are much changed by spin–orbit coupling and by correlation, which are left out, so these figures are only a rough guide wherever those bands reach the Fermi level.", "These are the figures of the magnetic order that is given, and can change much with that order.", "The remaining notes are on the crystal's structure and ground state.", "A partly filled 5f shell has several states in r²SCAN, and a calculation can end in one that is up to 0.1 eV per atom above the lowest, with another gap and another ranking of the magnetic orders. In our tests, r²SCAN's volumes for metals with moments on plutonium ran from 6% too small to 10% too large.", "The ground state's moments on plutonium are the spins alone, without the orbital moments that spin–orbit coupling brings. The real moments on plutonium, and their order, may be quite different, and in many such metals they vanish.", "DFT can miss strong correlation in the 5f bands of plutonium, so the real states at the Fermi level may be quite different.", "r²SCAN+rVV10 can give a metal moments that are too large, or that the real one lacks, and can choose the wrong order."], "caution": "Some of these results are doubtful; see the notes after them.", "structure": {"cell": {"a": 4.641, "c": 9.399}, "sites": [["Rb", "1a", 0, 0, 0], ["Pu", "1b", 0, 0, 0.5], ["Au", "2d", "1/3", "2/3", 0.3152], ["Sb", "2d", "1/3", "2/3", 0.7243]], "relaxed_in": "r²SCAN+rVV10", "starting_structure": "a calculated one from the Alexandria database"}, "values": {"plasma_frequency_eV": 0.31, "rms_fermi_velocity_1e5_m_per_s": 1.6, "resistivity_times_mean_free_path_1e-16_ohm_m2": 986, "lowest_plasma_frequency_eV": 0.08, "highest_plasma_frequency_eV": 0.37, "resistivity_times_mean_free_path_along_best_axis_1e-16_ohm_m2": 684, "resistivity_times_mean_free_path_along_worst_axis_1e-16_ohm_m2": null}, "ground_state": {"method": "r²SCAN+rVV10", "program": "dft", "energy_above_hull_meV_per_atom": 0, "magnetic_order": "antiferromagnetic"}, "notes_on_the_results": {"notes": ["The plasma frequency is 0.37 eV in the ab plane and 0.08 along c, with a root mean square of 0.31. On their own k-mesh, these sums have 0.041 states per eV and atom at the Fermi level.", "The resistivity times λ is 684 × 10⁻¹⁶ Ω m² in the ab plane and 8600 along c, with a harmonic mean of 986. A product of over 999 isn't given as a value, since it is only rough, and the k-mesh's noise can make it far too low.", "A plasma frequency under 0.2 eV may be mostly the k-mesh's noise.", "In this method it has few carriers, whose number rests on a slight overlap of the bands, so these figures are only rough.", "The remaining notes are on the crystal's structure and ground state.", "The ground state's bands, in r²SCAN+rVV10, touch or overlap only slightly, and that functional can close a real gap.", "Spin–orbit coupling takes the ground state's density of states at the Fermi level from 0.08 to 0.95 per eV per atom. So large a change may come from a sharp peak, and is then unreliable."]}, "run_times": {"this_property": ["r²SCAN+rVV10 single point with band energies, 23 runs (12 atoms, 288 k-points, spin-polarised): from 2.7 min (bands at 162 k-points) to 13 min (bands at 412 k-points) on 16 vCPUs (Intel Xeon), summing to 2.5 h.", "r²SCAN+rVV10 single point with band energies, 10 runs (12 atoms, 288 k-points, spin-polarised): from 4.3 min (bands at 162 k-points) to 10 min (bands at 463 k-points) on 32 vCPUs (Intel Xeon), summing to 68 min.", "BoltzTraP2, band interpolation and Boltzmann transport, 4 runs (12 atoms, 18 bands): from 2 s (69 irreducible k-points) to 8 s (1,234 irreducible k-points) on 4 vCPUs (AMD EPYC), summing to 18 s.", "Together these used 77 vCPU-hours."]}}